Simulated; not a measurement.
{"material": "amorphous SiO₂/largely crystalline HfO₂ with an oxide layer of 75% Pa and 25% V", "family": "dipole layers between amorphous silica and largely crystalline hafnia", "design": {"dopant": "V", "codopant": "Pa", "share": 75}, "added_cations_1e14_per_cm2": {"Pa": 5.44, "V": 1.81}, "method": "Learned potentials made this structure. NEP89 quenched the two films, and PET-MAD relaxed them, and then, with every mass set to 25 u, melted the middle of the stack at 5000 K, held it at 3200 K for 4.5 ps, cooled it to 1400 K in 9 ps and then to 100 K, and relaxed it. r²SCAN at 500 eV (PAW, Γ point, dipole correction) then relaxed it for up to 12 steps, towards 0.12 eV/Å. Atoms tagged 0 stayed where the potentials put them, and those tagged 2 moved as one body. The undoped stacks' and crystalline oxides' values were calculated beforehand in the DFT code, with the same PAW files. A threshold shift is the vacuum step of a blank, which is the same stack with a layer of HfO₂, less this stack's.", "check_against_measurements": "This method missed its check: for six elements, differences between mean shifts were 0.32 V off, where 0.25 was allowed and predicting no change gives 0.44. That supports a large change's direction, and not its size. The other quantities are unchecked. No measured shift was compared for Pa. No measured shift was compared for V.", "limits": "There is no silicon channel, gate metal or fixed charge, and the layer was put at the interface by hand. The potentials have no explicit long-range electrostatics. PET-MAD's energies favour large dipoles more than r²SCAN's do, so it probably exaggerates differences between layers. The slab's free faces can set its gap. The melt's height is fixed by an assumed volume for each oxide, which the added thickness mostly repeats.", "note": "This is one small glass. Its step scatters from glass to glass by 0.6 to 1.2 V, depending on the layer, so only the mean of many is a prediction. A state's shares are as the DFT code divides it among the atoms, and another division would give other shares.", "zero_of_the_shifts": "The blank only adds HfO₂ to HfO₂, which should shift nothing, yet its vacuum step lies 0.26 ± 0.05 V from that of the stack with no layer, for an unknown cause. So the zero of these shifts is unsure by about that much, and those from the blank were mostly more negative than the measured ones.", "threshold_shift_of_all_cells_V": {"mean": -0.267, "standard_error": 0.06, "cells": 127, "mean_from_the_stack_with_no_layer": -0.001}, "r2SCAN": {"vacuum_step_hafnia_less_silica_eV": -1.702, "slab_gap_eV": 2.557, "highest_filled_state_shares": {"O": 0.92, "Si": 0.0, "Hf": 0.02, "V": 0.0, "Pa": 0.05}, "lowest_empty_state_shares": {"O": 0.21, "Si": 0.0, "Hf": 0.02, "V": 0.6, "Pa": 0.18}, "threshold_shift_V": 0.202, "largest_force_left_eV_per_angstrom": 0.573, "dopants": {"Pa": {"effective_coordination_number": 5.57, "oxygen_bond_angstrom": 2.205, "share_of_its_oxygens_on_Si": 0.14, "share_of_its_oxygens_on_Hf": 0.62}, "V": {"effective_coordination_number": 3.87, "oxygen_bond_angstrom": 1.721, "share_of_its_oxygens_on_Si": 0.22, "share_of_its_oxygens_on_Hf": 0.22}}, "Si_O_Si_bridges": 44, "oxygens_on_one_Si": 8, "O_O_bonds": 0}, "structure_from_the_learned_potentials": {"cell_angstrom": [10.5, 10.5, 30.0], "elements": "O Si O O O O Si O O O Si O O O Si O O Si O Si O Si O O O Si O Si Si O Si Si O O O O Si O O O O O Si O O O O O Si Si Si Si O O O O O O O O Si O O Si Si Si O O Si O Si O O Hf O Hf Hf Hf Hf O Hf O Hf Hf O O Hf O Hf O Hf O Hf O O Hf O O O Hf O Hf O O O O O O O O O O Hf O O O O O O O O O O O Hf Hf Hf O Hf O O Hf O O O O Hf O Hf O Hf O O O O O V O O V O O O Pa O Pa Pa O O O O O O O O O O O Pa O Pa Pa", "tags": "0101000010011010010001010111010000100011110111101101010110111110100100111122112212211212121122221111122122211221212221111222122111121211122221211111111111111111111111111111", "positions_angstrom": [[2.121, 7.28, 5.301], [6.38, 8.96, 10.009], [10.264, 1.556, 8.036], [8.054, 4.085, 13.769], [2.691, 8.242, 7.791], [8.355, 8.876, 6.856], [4.831, 10.38, 6.185], [0.05, 10.174, 6.075], [6.201, 1.985, 13.513], [6.27, 8.581, 8.424], [0.687, 0.964, 6.813], [2.384, 9.464, 11.404], [1.504, 2.912, 9.953], [10.127, 7.461, 5.672], [1.195, 8.4, 11.162], [0.096, 8.623, 8.088], [5.405, 4.219, 6.451], [5.429, 4.567, 10.001], [1.073, 3.748, 7.641], [0.381, 2.865, 8.795], [3.674, 9.359, 5.606], [8.228, 3.544, 10.5], [3.021, 3.514, 5.778], [6.624, 7.746, 11.056], [0.8, 4.905, 5.317], [3.996, 6.29, 14.364], [9.644, 9.696, 19.023], [5.106, 0.851, 13.905], [0.868, 6.426, 5.885], [5.818, 5.349, 11.357], [1.425, 3.586, 6.066], [3.498, 0.993, 8.408], [4.831, 1.484, 5.711], [4.603, 10.494, 7.777], [7.575, 10.036, 10.258], [6.742, 6.724, 6.694], [9.913, 8.779, 6.626], [4.023, 2.496, 8.01], [3.376, 0.898, 10.002], [8.617, 4.919, 11.279], [4.256, 7.284, 20.903], [6.756, 3.615, 9.759], [6.857, 8.356, 6.938], [3.97, 3.917, 10.365], [0.981, 7.502, 12.453], [9.45, 3.376, 9.457], [7.668, 6.51, 13.049], [1.055, 6.288, 7.504], [1.266, 5.949, 12.77], [8.712, 5.281, 12.856], [1.317, 7.613, 8.394], [6.276, 6.651, 12.188], [0.813, 2.128, 5.663], [10.419, 7.226, 17.778], [2.126, 0.716, 7.555], [4.242, 0.409, 12.554], [1.812, 5.069, 11.519], [6.137, 9.443, 5.942], [8.013, 2.464, 11.73], [1.564, 7.393, 9.946], [3.748, 10.297, 11.141], [8.796, 9.969, 12.985], [2.421, 6.108, 13.89], [5.452, 5.758, 7.064], [7.701, 2.539, 13.328], [3.242, 7.932, 6.273], [4.287, 6.706, 6.458], [4.913, 9.445, 10.469], [4.372, 2.923, 6.467], [5.309, 5.519, 8.671], [2.487, 3.659, 11.016], [8.657, 1.825, 14.438], [3.934, 1.524, 14.805], [7.596, 5.76, 18.826], [2.546, 3.38, 22.678], [4.296, 4.794, 23.164], [4.318, 5.841, 19.417], [9.666, 3.474, 20.54], [4.296, 10.041, 23.177], [6.05, 5.906, 22.883], [6.021, 8.402, 20.514], [9.545, 3.376, 22.682], [0.796, 4.792, 23.164], [2.535, 8.44, 20.53], [2.27, 9.756, 18.994], [2.546, 0.654, 22.881], [9.525, 8.414, 20.598], [4.295, 8.668, 24.649], [0.664, 0.63, 19.494], [7.792, 3.419, 24.636], [2.161, 1.834, 14.012], [4.255, 4.514, 21.065], [9.547, 2.126, 24.265], [2.545, 8.628, 22.694], [4.292, 3.422, 24.634], [0.797, 10.04, 23.177], [6.491, 1.694, 19.469], [7.793, 7.087, 17.317], [8.174, 4.082, 17.402], [0.925, 5.758, 18.933], [4.448, 9.685, 17.137], [7.798, 4.792, 23.167], [0.795, 6.226, 24.694], [7.816, 9.816, 20.991], [4.296, 0.983, 24.694], [6.043, 3.382, 22.68], [6.043, 8.629, 22.694], [0.902, 4.593, 20.944], [7.787, 4.087, 21.059], [0.796, 0.982, 24.695], [0.799, 3.42, 24.634], [1.96, 9.86, 16.248], [2.546, 7.373, 24.273], [2.667, 4.522, 19.042], [7.801, 6.226, 24.697], [9.546, 0.649, 22.886], [6.048, 0.654, 22.883], [0.781, 9.824, 21.084], [1.902, 5.938, 16.765], [4.27, 4.78, 14.889], [0.709, 7.298, 20.453], [9.547, 5.904, 22.879], [9.544, 8.626, 22.692], [4.296, 6.227, 24.693], [5.931, 3.205, 20.613], [7.794, 10.04, 23.179], [6.046, 2.13, 24.264], [7.898, 7.237, 20.376], [2.477, 3.136, 20.546], [2.215, 1.816, 18.901], [4.191, 2.013, 20.588], [2.547, 2.13, 24.263], [4.292, 9.792, 20.849], [2.545, 5.906, 22.878], [6.012, 4.575, 19.208], [9.944, 0.993, 11.045], [7.882, 0.346, 18.964], [7.796, 0.981, 24.699], [9.548, 7.372, 24.273], [0.796, 8.667, 24.649], [6.048, 7.375, 24.275], [10.096, 1.264, 16.595], [7.791, 8.666, 24.65], [2.681, 7.136, 18.884], [1.488, 3.156, 15.322], [10.297, 5.383, 13.242], [9.082, 10.189, 11.278], [0.463, 3.967, 17.858], [6.209, 9.633, 18.924], [9.343, 7.235, 16.349], [0.034, 8.313, 15.481], [9.33, 1.835, 19.344], [0.764, 2.056, 20.94], [3.225, 4.02, 16.66], [2.52, 2.736, 12.338], [4.238, 0.676, 18.804], [9.706, 3.39, 16.331], [0.771, 0.461, 13.96], [9.467, 5.242, 19.467], [4.458, 5.35, 17.405], [5.848, 7.093, 18.937], [5.04, 6.875, 13.229], [5.813, 10.101, 14.637], [4.027, 7.468, 15.504], [10.231, 8.954, 10.803], [4.362, 2.286, 17.51], [8.095, 8.508, 15.416], [7.584, 0.062, 16.987], [2.123, 8.062, 16.662], [9.515, 5.734, 15.705], [9.563, 10.378, 15.008], [6.232, 8.95, 16.416]]}, "structure_after_r2SCAN": {"cell_angstrom": [10.5, 10.5, 30.0], "elements": "O Si O O O O Si O O O Si O O O Si O O Si O Si O Si O O O Si O Si Si O Si Si O O O O Si O O O O O Si O O O O O Si Si Si Si O O O O O O O O Si O O Si Si Si O O Si O Si O O Hf O Hf Hf Hf Hf O Hf O Hf Hf O O Hf O Hf O Hf O Hf O O Hf O O O Hf O Hf O O O O O O O O O O Hf O O O O O O O O O O O Hf Hf Hf O Hf O O Hf O O O O Hf O Hf O Hf O O O O O V O O V O O O Pa O Pa Pa O O O O O O O O O O O Pa O Pa Pa", "tags": "0101000010011010010001010111010000100011110111101101010110111110100100111122112212211212121122221111122122211221212221111222122111121211122221211111111111111111111111111111", "positions_angstrom": [[2.121, 7.28, 5.301], [6.406, 9.039, 9.96], [10.264, 1.556, 8.036], [8.05, 4.191, 13.684], [2.691, 8.242, 7.791], [8.355, 8.876, 6.856], [4.831, 10.38, 6.185], [0.05, 10.174, 6.075], [6.339, 1.97, 13.388], [6.27, 8.581, 8.424], [0.687, 0.964, 6.813], [2.377, 9.426, 11.463], [1.519, 2.933, 9.948], [10.127, 7.461, 5.672], [1.127, 8.436, 11.135], [0.096, 8.623, 8.088], [5.405, 4.219, 6.451], [5.446, 4.572, 10.002], [1.073, 3.748, 7.641], [0.381, 2.865, 8.795], [3.674, 9.359, 5.606], [8.276, 3.623, 10.446], [3.021, 3.514, 5.778], [6.877, 7.825, 10.915], [0.8, 4.905, 5.317], [4.109, 6.435, 14.018], [9.841, 9.585, 18.501], [5.198, 0.919, 13.848], [0.868, 6.426, 5.885], [5.874, 5.438, 11.295], [1.425, 3.586, 6.066], [3.498, 0.993, 8.408], [4.831, 1.484, 5.711], [4.603, 10.494, 7.777], [7.517, 10.22, 10.085], [6.742, 6.724, 6.694], [9.913, 8.779, 6.626], [4.023, 2.496, 8.01], [3.384, 0.843, 10.003], [8.679, 5.02, 11.185], [4.504, 7.284, 20.268], [6.782, 3.638, 9.765], [6.857, 8.356, 6.938], [4.031, 3.861, 10.423], [0.738, 7.459, 12.331], [9.465, 3.456, 9.381], [7.755, 6.582, 12.95], [1.055, 6.288, 7.504], [1.299, 5.993, 12.703], [8.778, 5.334, 12.769], [1.317, 7.613, 8.394], [6.409, 6.763, 12.028], [0.813, 2.128, 5.663], [10.958, 7.361, 17.333], [2.126, 0.716, 7.555], [4.195, 0.404, 12.593], [1.957, 5.022, 11.598], [6.137, 9.443, 5.942], [8.16, 2.564, 11.7], [1.551, 7.424, 9.947], [3.744, 10.254, 11.154], [8.571, 10.276, 12.764], [2.492, 6.496, 13.71], [5.452, 5.758, 7.064], [7.802, 2.628, 13.278], [3.242, 7.932, 6.273], [4.287, 6.706, 6.458], [4.941, 9.394, 10.551], [4.372, 2.923, 6.467], [5.309, 5.519, 8.671], [2.532, 3.574, 11.057], [8.773, 1.994, 14.44], [4.121, 1.775, 14.701], [7.873, 5.691, 18.484], [2.809, 3.396, 22.059], [4.56, 4.811, 22.545], [4.578, 5.798, 18.782], [9.988, 3.533, 19.85], [4.559, 10.058, 22.559], [6.314, 5.923, 22.265], [6.274, 8.34, 19.952], [9.808, 3.393, 22.063], [1.059, 4.808, 22.545], [2.755, 8.431, 19.894], [2.286, 9.601, 18.177], [2.809, 0.671, 22.263], [9.811, 8.262, 20.018], [4.558, 8.684, 24.03], [0.804, 0.65, 18.842], [8.056, 3.435, 24.018], [2.255, 1.413, 13.905], [4.535, 4.538, 20.472], [9.81, 2.142, 23.647], [2.809, 8.645, 22.075], [4.556, 3.439, 24.016], [1.06, 10.056, 22.559], [6.67, 1.58, 18.984], [8.301, 7.266, 17.214], [8.504, 4.055, 17.144], [1.277, 5.709, 18.34], [4.529, 9.465, 16.829], [8.061, 4.808, 22.548], [1.059, 6.243, 24.076], [8.036, 9.773, 20.398], [4.56, 1.0, 24.075], [6.307, 3.398, 22.061], [6.307, 8.646, 22.075], [1.217, 4.6, 20.386], [8.059, 4.213, 20.342], [1.06, 0.998, 24.077], [1.062, 3.437, 24.016], [2.473, 10.056, 15.162], [2.81, 7.39, 23.654], [2.99, 4.423, 18.466], [8.065, 6.242, 24.079], [9.809, 0.665, 22.268], [6.312, 0.671, 22.265], [1.061, 9.823, 20.437], [2.017, 5.515, 16.357], [4.345, 4.873, 14.277], [1.074, 7.269, 19.945], [9.811, 5.921, 22.261], [9.808, 8.642, 22.074], [4.56, 6.244, 24.074], [6.174, 3.195, 20.029], [8.058, 10.056, 22.561], [6.31, 2.146, 23.646], [8.05, 7.197, 20.011], [2.722, 3.09, 19.986], [2.544, 1.639, 18.44], [4.456, 2.027, 20.146], [2.81, 2.147, 23.644], [4.472, 9.813, 20.193], [2.808, 5.923, 22.26], [6.234, 4.535, 18.617], [9.914, 1.11, 10.777], [8.136, 0.277, 18.503], [8.06, 0.997, 24.08], [9.811, 7.389, 23.654], [1.06, 8.684, 24.03], [6.311, 7.392, 23.656], [10.302, 1.212, 16.532], [8.055, 8.683, 24.032], [2.987, 7.122, 18.222], [1.599, 2.876, 15.136], [10.374, 5.303, 13.173], [9.026, 10.343, 11.085], [0.544, 3.663, 17.887], [6.442, 9.567, 18.346], [9.664, 7.34, 16.106], [0.273, 8.6, 15.273], [9.43, 1.732, 19.028], [0.987, 2.067, 20.316], [3.496, 3.963, 16.096], [2.505, 2.552, 12.303], [4.552, 0.702, 18.364], [10.014, 3.312, 16.075], [0.514, 0.474, 13.662], [9.816, 5.519, 18.976], [4.749, 5.289, 16.79], [6.132, 7.062, 18.298], [5.138, 7.157, 12.965], [5.869, 10.122, 14.547], [4.272, 7.466, 15.29], [10.208, 9.086, 10.764], [4.723, 2.326, 17.216], [8.251, 8.389, 15.075], [7.815, -0.056, 16.488], [2.456, 8.417, 16.247], [9.781, 5.818, 15.545], [9.442, 10.348, 14.782], [6.376, 8.749, 16.148]]}, "run_times": ["melt and quench of 2 cells with the learned potential PET-MAD, 64 runs (172 atoms): 1,989 to 6,439 s each on 4 vCPUs (AMD EPYC, Intel Xeon).", "r²SCAN relaxation, 128 runs (172 atoms): 423 to 2,079 s each on 16 vCPUs (AMD EPYC, Intel Xeon).", "HSE06 single point, 4 runs (172 atoms): 623 to 1,666 s each on 16 vCPUs (AMD EPYC, Intel Xeon)."]}